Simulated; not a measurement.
{"material": "amorphous Al₃O₃N", "defect": "interstitial H", "method": "These results are calculated by density functional theory, in the hybrid HSE06 unless a key names another functional. The film is modelled by 6 periodic cells, with no surface, which were chosen from 12 for a low energy and a wide gap. First the learned potential PET-MAD-S 1.6 quenched them from the melt at about 60 K/ps, with springs to keep hot anions from pairing. r²SCAN then aged each by keeping whichever of over 100 local disturbances lowered it, and r²SCAN+rVV10 relaxed it to zero stress. Plain r²SCAN then relaxed its atoms once more. Each site is a random hollow of a cell. The film only relaxes about the defect, and isn't melted or annealed with it, so an impurity that was there during growth may be bonded otherwise. The search can move the defect by a bond or more, and to another place at each charge. Our plane-wave PAW DFT code relaxed each charge at fixed volume and spin, first in r²SCAN (500 eV) from distorted starts and from the neighbouring charges' structures, and then in HSE06 (450 eV) from the best of those, at the k-point (¼, ¼, ¼), with Γ too for the band edges. Spin–orbit coupling and zero-point motion are left out. Charged cells have Kumagai and Oba's correction, and vertical levels that of Gake et al., both in our own code, with the film's dielectric constants from perturbation theory in r²SCAN, at Γ in one to three of its cells.", "known_error": "In our tests, mostly on vacancies, H and main-group guests in oxides and nitrides, a site's thermodynamic level in HSE06 moved by 0.05 eV in VASP at the same structures (root mean square), by 0.2 in a cell four times as large, and by 0.2 with 60% more starts, which moved a mean of six sites by 0.1. Most hardly moved, and a few by 1 eV or more. Those starts moved HSE06's vertical levels by 0.4 eV, and formation energies in both HSE06 and r²SCAN by 0.2, apart from two sites in Si₃N₄. Where we compared them, HSE06's gaps of such cells lay from about 1.5 eV under measured ones (SiO₂ and AlN) to about 1 over (Nb₂O₅), so whether a level near an edge is in a real film's gap isn't settled.", "check_against_measurements": "We found no measured level of an identified defect in an amorphous nitride. In HSE06, eleven vertical levels in amorphous oxides were 0.9 eV from measured absorption, photoemission and detrapping energies (root mean square), which misses our bar of 0.6, though an absorption also has the attraction that these leave out. The error in a change was 1.2 eV, against 2.1 for predicting none. HSE06's thermodynamic levels in two silicate glasses failed against redox potentials in melts: under 80% of pairs were in order, and changes were worse than predicting none. A melt compensates each charge and these cells don't, and the errors follow the defect's charge, by about 1 eV for each unit.", "definitions": "A level is the Fermi level at which two relaxed charges are equal in energy, whatever barrier lies between them. A vertical level keeps the atoms of its first charge, and has no attraction between electron and hole. Each method's edges are its own highest filled and lowest empty levels of the same cell with nothing added. They can be tail states, and they and the film's own traps can lie on the miscoordinated atoms that a fast quench leaves. U is the level at which a charge gains an electron less that at which it loses one. It is given only at sites where every carrier is on or beside the defect, so its mean needn't be the difference of the mean levels. A carrier counts as spread if under about half of it lies in a sphere of 15 atoms' volume. So small a cell can't hold a shallow, hydrogen-like state. A state with no unpaired electron is spin-restricted. Each method has its own state of each charge, which is the lowest that it found, except that one with a spread carrier has to be 0.7 eV lower to count, and one with a carrier trapped elsewhere 0.5 eV. Charges that weren't tried can be lower, as the film itself can trap further carriers. A bond is any contact within 0.45 Å of the covalent radii's sum that no third atom bridges at over 80°. Formation energies have the Fermi level at the method's own valence edge, and exchange atoms with H₂ molecules. They leave out what the glass itself gained, where undoing the defect shows a gain. An atom's spin or share is that in its Voronoi cell.", "charges_tried": ["+1", "0", "−1"], "site": "3 of 6", "place_angstrom": [1.28, 9.29, 0.36], "the_host_cells_atoms_by_number_of_bonds_in_r2scan": {"Al": {"4": 30, "5": 18}, "N": {"4": 16}, "O": {"2": 2, "3": 42, "4": 4}}, "structure_before_relaxing_made_from_the_r2scan_host": {"lattice_angstrom": [[10.847, -0.147, 0.051], [-0.147, 10.408, 0.004], [0.052, 0.003, 10.588]], "positions_angstrom": {"Al1": [5.86, 2.33, 2.82], "Al2": [1.14, 2.17, 2.41], "Al3": [4.69, 9.88, 2.21], "Al4": [3.04, 9.25, 5.79], "Al5": [9.18, 1.27, 5.56], "Al6": [9.52, 7.9, 7.76], "Al7": [4.68, 2.75, 0.03], "Al8": [5.92, 0.43, 5.23], "Al9": [10.06, 4.05, 5.0], "Al10": [2.42, 0.37, 0.4], "Al11": [1.99, 4.56, 0.81], "Al12": [1.47, 9.47, 2.86], "Al13": [9.42, 0.14, 8.49], "Al14": [7.47, 4.76, 3.58], "Al15": [8.58, 6.96, 5.3], "Al16": [4.9, 5.18, 2.05], "Al17": [6.89, 4.05, 8.96], "Al18": [5.64, 7.98, 4.81], "Al19": [2.44, 7.37, 8.73], "Al20": [6.34, 5.87, 6.72], "Al21": [0.89, 0.47, 5.05], "Al22": [10.2, 4.46, 2.13], "Al23": [5.68, 1.52, 8.08], "Al24": [4.37, 9.82, 9.83], "Al25": [8.96, 5.16, 7.71], "Al26": [10.89, 2.48, 7.29], "Al27": [6.15, 7.39, 1.9], "Al28": [7.28, 9.1, 10.59], "Al29": [8.81, 2.18, 2.23], "Al30": [2.03, 5.33, 3.52], "Al31": [9.88, 5.41, 10.22], "Al32": [7.65, 1.55, 0.05], "Al33": [7.11, 3.13, 5.82], "Al34": [10.86, 2.39, 10.4], "Al35": [1.05, 7.64, 5.66], "Al36": [4.49, 4.1, 4.77], "Al37": [3.51, 6.43, 6.39], "Al38": [8.67, 9.84, 3.88], "Al39": [9.2, 7.65, 2.17], "Al40": [1.35, 4.98, 6.85], "Al41": [6.47, 8.73, 7.71], "Al42": [3.14, 1.87, 6.47], "Al43": [3.14, 7.53, 0.86], "Al44": [1.42, 9.88, 8.01], "Al45": [0.61, 7.22, 1.1], "Al46": [10.03, 10.27, 1.04], "Al47": [3.24, 3.97, 8.44], "Al48": [5.34, 6.79, 9.55], "N49": [9.84, 6.17, 1.33], "N50": [2.04, 6.25, 1.81], "N51": [10.41, 4.31, 6.87], "N52": [2.11, 8.34, 7.2], "N53": [4.8, 6.65, 0.9], "N54": [2.94, 9.36, 1.62], "N55": [2.71, 5.7, 8.02], "N56": [0.28, 4.31, 0.18], "N57": [7.26, 4.31, 7.17], "N58": [1.93, 5.99, 5.39], "N59": [0.84, 1.2, 0.79], "N60": [6.37, 2.37, 9.6], "N61": [6.18, 3.52, 4.22], "N62": [-0.07, 8.85, 1.8], "N63": [8.71, -0.05, 10.26], "N64": [1.57, 9.09, 4.64], "O65": [4.05, 1.11, 0.27], "O66": [1.88, 3.29, 7.37], "O67": [5.08, 3.45, 1.61], "O68": [7.68, 0.53, 4.61], "O69": [6.18, 9.21, 5.92], "O70": [4.01, 10.74, 5.91], "O71": [8.46, 3.96, 2.39], "O72": [9.21, 0.36, 2.44], "O73": [1.53, 0.82, 3.41], "O74": [4.01, 7.81, 5.34], "O75": [1.78, 0.65, 6.67], "O76": [6.71, 6.66, 5.12], "O77": [5.5, 5.04, 9.3], "O78": [10.02, 6.49, 8.78], "O79": [7.69, 8.11, 1.38], "O80": [3.37, 2.87, 5.1], "O81": [7.11, 1.71, 1.76], "O82": [9.13, 1.43, 7.29], "O83": [5.59, 9.62, 0.63], "O84": [3.95, 8.03, 9.59], "O85": [6.5, 5.83, 2.6], "O86": [10.93, 1.62, 8.85], "O87": [5.53, 8.53, 3.12], "O88": [6.33, 1.68, 6.46], "O89": [3.89, 5.17, 3.5], "O90": [9.89, 10.2, 5.06], "O91": [8.23, 9.2, 7.74], "O92": [0.24, 4.96, 3.65], "O93": [4.14, 2.42, 7.94], "O94": [1.62, 7.53, 10.26], "O95": [5.42, 7.16, 7.59], "O96": [10.42, 2.67, 2.74], "O97": [10.18, 7.5, 6.08], "O98": [-0.25, 9.47, 8.3], "O99": [6.72, 7.94, 9.44], "O100": [3.24, 3.76, 10.23], "O101": [8.67, 2.87, 5.01], "O102": [8.14, 6.7, 7.09], "O103": [2.55, 10.19, 9.34], "O104": [8.51, 4.61, 9.43], "O105": [8.79, 5.36, 4.62], "O106": [0.13, 2.18, 5.47], "O107": [5.47, 10.18, 8.47], "O108": [4.74, 5.15, 6.16], "O109": [8.63, 8.07, 3.82], "O110": [5.2, 0.76, 3.4], "O111": [9.16, 2.33, 0.44], "O112": [2.15, 3.59, 2.28], "H113": [1.28, 9.29, 0.36]}}, "gap_in_hse06_ev": 4.9, "gap_in_r2scan_ev": 3.96, "levels": [{"charges": "+1/0", "above_valence_edge_in_hse06_ev": 4.59, "below_conduction_edge_in_hse06_ev": 0.31, "above_valence_edge_in_r2scan_ev": 3.86}, {"charges": "0/−1", "above_valence_edge_in_hse06_ev": 2.71, "below_conduction_edge_in_hse06_ev": 2.19, "above_valence_edge_in_r2scan_ev": 1.95}, {"charges": "+1/−1", "above_valence_edge_in_hse06_ev": 3.65, "below_conduction_edge_in_hse06_ev": 1.25, "above_valence_edge_in_r2scan_ev": 2.91}], "vertical_levels": [{"from_charge": "0", "to_charge": "+1", "above_valence_edge_in_hse06_ev": 2.17, "below_conduction_edge_in_hse06_ev": 2.73}, {"from_charge": "0", "to_charge": "−1", "above_valence_edge_in_hse06_ev": 5.43, "below_conduction_edge_in_hse06_ev": -0.53, "notes_on_hse06": ["Here it lies within the conduction band."]}, {"from_charge": "−1", "to_charge": "0", "above_valence_edge_in_hse06_ev": 0.95, "below_conduction_edge_in_hse06_ev": 3.95}], "u_by_charge_in_hse06_ev": {"0": -1.88}, "states_in_hse06": [{"charge": "+1", "unpaired_electrons": 0, "carriers": "on or beside the defect", "lowest_of_the_charges_tried_at_fermi_levels": "below 3.65 eV", "formation_energy_in_hse06_ev": -3.05, "formation_energy_in_r2scan_ev": -2.34, "correction_included_in_hse06_ev": 0.13, "bonds_of_the_added_H": "N at 1.02 Å", "unpaired_electrons_tried_in_either_method": [0], "starts": {"HSE06": 1, "r²SCAN": 23}, "largest_force_ev_per_angstrom": 0.025, "relaxed_positions_of_atoms_that_moved_over_0.15_angstrom": {"Al2": [1.18, 2.7, 3.5], "Al5": [8.81, 1.1, 5.65], "Al26": [11.05, 2.42, 7.25], "Al42": [3.08, 2.03, 6.48], "Al46": [9.95, 10.15, 0.96], "Al47": [3.53, 4.18, 8.49], "N59": [0.76, 1.03, 0.67], "O68": [7.59, 0.39, 4.54], "O75": [1.61, 0.82, 6.69], "O77": [5.33, 5.0, 9.13], "O80": [3.28, 2.93, 4.99], "O82": [9.36, 1.37, 7.25], "O88": [6.48, 1.62, 6.46], "O90": [9.85, 10.36, 5.02], "O92": [0.31, 4.75, 3.71], "O93": [4.23, 2.54, 7.84], "O96": [10.56, 2.57, 2.56], "O106": [0.44, 2.47, 5.2], "O112": [2.21, 3.69, 2.45], "H113": [0.59, 11.75, 1.65]}}, {"charge": "0", "unpaired_electrons": 1, "carriers": "on or beside the defect", "formation_energy_in_hse06_ev": 1.54, "formation_energy_in_r2scan_ev": 1.51, "bonds_of_the_added_H": "N at 1.06 Å", "atoms_with_most_spin": [{"atom": "Al46", "spin": 0.33, "from_the_added_atom_angstrom": 2.1, "bonds": "O at 1.79, N at 1.85, N at 1.88 Å"}, {"atom": "H113", "spin": 0.27}, {"atom": "N63", "spin": 0.1, "from_the_added_atom_angstrom": 1.1, "bonds": "H at 1.06, Al at 1.81, Al at 1.85, Al at 1.89 Å"}], "unpaired_electrons_tried_in_either_method": [1], "starts": {"HSE06": 1, "r²SCAN": 23}, "largest_force_ev_per_angstrom": 0.019, "relaxed_positions_of_atoms_that_moved_over_0.15_angstrom": {"Al12": [1.59, 9.43, 2.98], "Al13": [9.21, 0.06, 8.28], "Al28": [7.12, 9.07, 10.54], "Al32": [7.54, 1.67, -0.01], "Al44": [1.31, 9.98, 8.08], "Al46": [10.38, 10.18, 1.29], "Al47": [3.42, 4.12, 8.46], "N59": [0.96, 1.25, 0.88], "N62": [0.07, 8.75, 2.06], "N63": [8.21, 0.07, 9.88], "O77": [5.31, 5.02, 9.12], "O86": [11.09, 1.66, 8.84], "O91": [8.15, 9.11, 7.56], "O111": [9.17, 2.19, 0.38], "H113": [-1.96, 10.47, -0.18]}}, {"charge": "−1", "unpaired_electrons": 0, "lowest_of_the_charges_tried_at_fermi_levels": "above 3.65 eV", "formation_energy_in_hse06_ev": 4.25, "formation_energy_in_r2scan_ev": 3.47, "correction_included_in_hse06_ev": 0.2, "bonds_of_the_added_H": "Al at 1.58 Å", "unpaired_electrons_tried_in_either_method": [0], "starts": {"HSE06": 1, "r²SCAN": 17}, "largest_force_ev_per_angstrom": 0.014, "relaxed_positions_of_atoms_that_moved_over_0.15_angstrom": {"Al12": [1.58, 9.44, 2.98], "Al13": [9.14, 0.03, 8.32], "Al29": [8.83, 2.09, 2.1], "Al32": [7.53, 1.64, -0.07], "Al44": [1.29, 10.04, 8.08], "Al46": [10.31, 10.08, 1.21], "Al47": [3.46, 4.15, 8.44], "N52": [2.03, 8.46, 7.28], "N60": [6.22, 2.51, 9.62], "N62": [0.07, 8.73, 2.12], "N63": [7.97, 0.15, 9.68], "O66": [2.0, 3.38, 7.29], "O72": [9.2, 0.25, 2.33], "O77": [5.3, 5.07, 9.09], "O82": [9.31, 1.42, 7.25], "O86": [11.22, 1.68, 8.84], "O91": [8.17, 9.06, 7.49], "O98": [-0.38, 9.51, 8.2], "O107": [5.29, 10.18, 8.4], "O111": [9.16, 2.17, 0.33], "H113": [-1.11, 9.41, -0.06]}}]}